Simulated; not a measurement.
{"formula": "AgCr4SnSe8", "space_group": "F-43m", "property": "lattice thermal conductivity", "of": {"temperature_K": 600}, "method": {"name": "the phonons' Boltzmann equation with three-phonon, four-phonon and isotope scattering but none by electrons or spins, and wave-like tunnelling between branches, on forces from r²SCAN", "program": "The DFT code, phono3py 4.13 and FourPhonon 1.3, with our own scripts for the force constants", "known_error": "In our test on six metals, against the lattice's part in published calculations that have the electrons' scattering, three came within 15% and three were about 2 to 4 times too high, and four carbides and nitrides that we checked for their high values were 4 to 9 times too high."}, "notes": ["The crystal is taken as perfectly ordered, and any mixing of its elements on one kind of site, as in a solid solution, would usually lower the conductivity, and greatly if their masses differ widely.", "The conductivity is a mean over directions, for the perfect lattice as it is at 0 K, whether or not that survives to this temperature.", "The force constants were fitted to the forces in 56 randomly displaced supercells, without the long-range forces of Born charges, which need a gap.", "The forces are those of the ferromagnetic state that was calculated, at 0 K. Heat that the spins carry is left out, and so is their scattering of phonons. That scattering would lower the lattice's part, above all where the spins are disordered.", "In r²SCAN the crystal has no gap, or one of under 0.1 eV. Heat that electrons carry, which is most of a good metal's, is left out, and so is their scattering of phonons. In our test, InAs, InSb and black phosphorus, whose calculated gaps are under 0.1 eV, came within 13% of their measured conductivities. Cu, TiC and θ-TaN came within 15% of the lattice's part in published calculations that have that scattering, but W was 4 times as high. Al was about 2 to 3.5 times as high as published even without it. TiN, HfN, TaC and NbC, which were checked for their high values, were 4 to 9 times as high as published lattice parts.", "The strongest bonds set the cubic forces' share, which says little of a loosely held atom.", "The carriers' medians are weighted by the heat that each mode carries, and that of the free path needn't be the product of the other two. These medians follow whichever modes still carry the heat, so more scattering can raise them.", "Branches are counted from the lowest at each wavevector.", "The phonons' mesh has 729 wavevectors, and a listed mode's share of the heat is that of all its equivalent wavevectors together. The modes nearest Γ also stand for the longer waves that the mesh misses, so their shares, and those of the lowest frequencies, depend on the mesh.", "Tunnelling between branches is in the conductivity, and is left out of the shares of the heat and of the medians.", "An element's sites are numbered in the order in which the structure lists them.", "The heat capacity and the diffusivity too are the vibrations' alone.", "The supercells' electrons are smeared by 0.2 eV, which weakens any anomaly that comes from the Fermi surface.", "Wavevectors q are in the reciprocal axes of the conventional cell.", "The values leave out spin–orbit coupling.", "The remaining notes are on the crystal's structure and ground state.", "Without a U, r²SCAN can turn an insulating sulfide or selenide with moments into a metal, as r²SCAN did GaV₄S₈ in our tests, though most such metals had no gap in HSE06 either.", "r²SCAN can give a metal moments that are too large, or that the real one lacks, and can choose the wrong order."], "caution": "Some of these results are doubtful; see the notes after them.", "structure": {"cell": {"a": 10.845}, "sites": [["Ag", "4a", 0, 0, 0], ["Cr", "16e", 0.6296, 0.6296, 0.6296], ["Sn", "4c", 0.25, 0.25, 0.25], ["Se", "16e", 0.3917, 0.3917, 0.3917], ["Se", "16e", 0.8612, 0.8612, 0.8612]], "relaxed_in": "r²SCAN", "starting_structure": "a guess, made by putting other elements into another crystal's structure, and relaxing or resizing it with learned potentials"}, "values": {"conductivity_W_per_m_K": 1.8, "isotopically_pure_conductivity_W_per_m_K": 1.8, "conductivity_in_100_nm_grains_W_per_m_K": 1.3, "frequency_below_which_heat_is_carried_in_100_nm_grains_cm-1": {"50%": 42, "90%": 113}, "percent_of_heat_by_the_lowest_three_branches_in_100_nm_grains": 73, "lattice_thermal_diffusivity_mm2_per_s": 0.99, "isochoric_heat_capacity_MJ_per_m3_K": 1.79, "heat_carriers": {"median_free_path_nm": 28, "median_speed_km_per_s": 1.8, "median_lifetime_ps": 11, "percent_of_heat_capacity_that_carries_half_the_heat": 0.72}, "frequency_below_which_heat_is_carried_cm-1": {"50%": 36, "90%": 103}, "percent_of_heat_by_frequency_cm-1": {"0 to 20": 16, "20 to 40": 40, "40 to 60": 23, "60 to 80": 3, "80 to 100": 7, "100 to 120": 5, "120 to 140": 4, "over 140": 3}, "percent_of_heat_by_branch": {"1": 26, "2": 28, "3": 26, "4": 1, "5": 1, "6": 0, "7 to 42": 18}, "modes_that_carry_the_most_heat": [{"branch": 3, "at": "q = (1/9, 1/9, 1/9)", "equivalent_wavevectors": 8, "frequency_cm-1": 25, "speed_km_per_s": 4.2, "lifetime_ps": 28, "percent_of_heat": 7.9}, {"branch": 1, "at": "q = (1/9, 1/9, 1/9)", "equivalent_wavevectors": 8, "frequency_cm-1": 11, "speed_km_per_s": 1.8, "lifetime_ps": 89, "percent_of_heat": 5.0}, {"branch": 2, "at": "q = (1/9, 1/9, 1/9)", "equivalent_wavevectors": 8, "frequency_cm-1": 11, "speed_km_per_s": 1.8, "lifetime_ps": 89, "percent_of_heat": 5.0}, {"branch": 3, "at": "q = (1/3, 1/9, 1/9)", "equivalent_wavevectors": 24, "frequency_cm-1": 45, "speed_km_per_s": 3.6, "lifetime_ps": 11, "percent_of_heat": 4.9}, {"branch": 3, "at": "q = (2/9, 0, 0)", "equivalent_wavevectors": 6, "frequency_cm-1": 27, "speed_km_per_s": 3.8, "lifetime_ps": 26, "percent_of_heat": 4.5}, {"branch": 3, "at": "q = (2/9, 2/9, 0)", "equivalent_wavevectors": 12, "frequency_cm-1": 40, "speed_km_per_s": 3.8, "lifetime_ps": 12, "percent_of_heat": 3.2}, {"branch": 2, "at": "q = (1/3, 1/9, 1/9)", "equivalent_wavevectors": 24, "frequency_cm-1": 23, "speed_km_per_s": 2.0, "lifetime_ps": 20, "percent_of_heat": 2.7}, {"branch": 1, "at": "q = (1/3, 1/9, 1/9)", "equivalent_wavevectors": 24, "frequency_cm-1": 22, "speed_km_per_s": 2.1, "lifetime_ps": 17, "percent_of_heat": 2.6}], "heat_capacity_weighted_anharmonic_linewidth_percent_of_frequency": 3.0, "cubic_forces_at_classical_thermal_displacements_percent_of_harmonic": 27, "four_phonon_percent_of_heat_carrying_phonons_scattering": 13, "tunnelling_percent_of_conductivity": 12}, "ground_state": {"method": "r²SCAN", "program": "dft", "energy_above_hull_meV_per_atom": 5, "magnetic_order": "ferromagnetic"}, "notes_on_the_results": {"notes": ["Its phonons live so long that scattering by electrons, which is left out, may well dominate. So the conductivity may be several times too high, and fall too fast with temperature.", "The conductivity would be 14% higher without four-phonon scattering, and unchanged in the relaxation-time approximation.", "Our own correction for the longest sound waves, which phono3py's mesh samples poorly, gives 12% of the conductivity.", "The grains' walls are taken to scatter every phonon. The conductivity in grains includes 0.21 W/(m K) of tunnelling, which was calculated again with the walls' scattering added to the modes' widths.", "Tunnelling isn't calculated again for the mean values without four-phonon scattering and with one isotope of each element, but is held at 0.21 W/(m K).", "By the fitted force constants, the lowest optical mode at Γ is 74 cm⁻¹, with 67% of its kinetic energy on Ag and 27% on Se (14% on Se2 and 12% on Se1); and the lowest mode of the waves that double the cell, at L, is 39 cm⁻¹, moving the atoms mostly across the wavevector, with 59% of its kinetic energy on Se (31% on Se2 and 28% on Se1), 19% on Cr and 13% on Ag. Under 40 cm⁻¹ the fit can be off by tens of cm⁻¹, and can hide a weak instability. A mode can be low because its atoms are heavy, so these shares needn't show which atom is held most loosely.", "A separate calculation of its harmonic spectrum, by frozen waves, found no imaginary mode at its own wavevectors."]}, "run_times": {"this_property": ["Drawing of randomly displaced supercells: 1 s on 4 vCPUs (AMD EPYC).", "r²SCAN single point, 60 runs (spin-polarised): from 59 s (42 atoms, 24 k-points) to 2.8 min (70 atoms, 30 k-points) on 16 vCPUs (AMD EPYC), summing to 99 min.", "phono3py and FourPhonon, phonon Boltzmann transport with three-phonon scattering and randomly sampled four-phonon processes, after a fit of force constants to given forces (14 atoms, 729 three-phonon q-points): 98 s on 16 vCPUs (AMD EPYC).", "Together these used 27 vCPU-hours."]}}